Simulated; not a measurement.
{"property": "core-level binding energies and their shifts (XPS)", "surface": "amorphous SiO₂ with 4.1 OH per nm²", "species": "What this step leaves on the surface.", "step": "Later ligand exchange, on amorphous SiO₂ with 4.1 OH per nm²: first Hf(NEtMe)₄ binds at O–H and loses NEtMe as HNEtMe; and in this step the grafted group loses NEtMe as HNEtMe to another O–H", "equation": "O–H* + O–Hf(NEtMe)₃* → (O)₂Hf(NEtMe)₂* + HNEtMe", "notation": "A star marks what is bound to the surface. The atoms before a grafted atom count the surface's hydrogens that its ligands have taken, and it may be bonded to more. NEtMe is ethylmethylamido.", "molecules": ["Hf(NEtMe)₄, tetrakis(ethylmethylamido)hafnium (TEMAH)", "HNEtMe, ethylmethylamine"], "series": ["Core levels after a step on several surfaces: first Hf(NEtMe)₄ binds at X–H and loses NEtMe as HNEtMe; and in this step the grafted group loses NEtMe as HNEtMe to another X–H, changing the surface", "Core levels after a step on amorphous SiO₂ with 4.1 OH per nm²: first M(NEtMe)₄ binds at O–H and loses NEtMe as HNEtMe; and in this step the grafted group loses NEtMe as HNEtMe to another O–H, changing the central atom M", "Core levels after a step on amorphous SiO₂ with 4.1 OH per nm²: first HfL₄ binds at O–H and loses L as HL; and in this step the grafted group loses L as HL to another O–H, changing the ligand L", "Core levels after a step on amorphous SiO₂ with 4.1 OH per nm²: Hf(NEtMe)₄ loses one NEtMe after another, the first as it arrives from the gas, changing the number of ligands already lost"], "slab": "The slab was cut from a glass that the learned potential PET-MAD-S 1.6 quenched from the melt, and that r²SCAN+rVV10 relaxed to zero stress. Its lower part is held, and the cut bonds there are capped with H or OH. That potential chose which silanols to condense, and annealed the top, and r²SCAN+rVV10 then chose among several forms. Here its cell has 60 O, 29 Si, 26 H, Hf, 6 C and 2 N in all, on 1.45 nm², which makes 0.69 of the added species per nm². This is one patch of 1.5 nm² of one glass, whose sites differ from each other and from other patches'. It has strained small rings, and hollows about 5 Å deep. The clean face is metastable, as a rearranged form of a slab of 101 atoms lies about 1.6 eV lower in r²SCAN+rVV10.", "definition": "A binding energy is the energy that takes one electron out of that atom's core shell, with the other electrons relaxed and the nuclei held, as in the main line of an X-ray photoelectron spectrum (XPS). It counts from the clean face's vacuum level, with the substrate's own lines held where they are on the clean face, as spectra are aligned in practice. A measured spectrum counts from the sample's Fermi level, and so lies several eV lower, so it's the distances between the lines here, the substrate's included, that compare with one. A shift is this line less the other, so that a positive one is a higher binding energy. Its initial-state part is the change in the depth of the shell's Kohn–Sham level without a hole, and its final-state part is the rest, which is negative where the hole is better screened. Satellites, multiplets and vibrations are left out.", "method": "Plane-wave PAW DFT in VASP 6.6.1, in r²SCAN, HSE06 and PBEsol, all on that one structure, with a cutoff of 450 eV, real-space projectors, Gaussian smearing of 0.05 eV, the Γ point, and the Coulomb kernel cut off across the vacuum. The PAW files are O, Si_GW, H, Hf_sv_GW, C and N_GW. Each energy is the difference of two self-consistent total energies, with and without the hole (ΔSCF). The hole is spherical and has no spin, and the rest of the core is frozen. The runs have no spin. The electron leaves the slab. Our own classical correction turns the thin slab, with a hole in every cell, into a thick solid with one hole. It treats the hole as a charge in a layered dielectric (after Komsa and Pasquarello, Phys. Rev. Lett. 110, 095505, 2013), whose permittivity is the slab's own answer to a field in r²SCAN. With a hole the bands' fillings are held, with few or no empty bands, so VASP's warnings of too few bands and of their order are expected. The energy is minimised until a step gains under 3 meV, or for at most 16 steps (twice, if those still gain over 30), in PBEsol from the ground state's orbitals, and then in each other functional from the last one's. That aims at the state which grows out of the ground state, though where the hole pulls an empty level down, electrons can drift into it. Charges are Bader's, from critic2, and count the hole's own. They're only a rough guide to a shift, since a hole makes its atom's basin swell, and the border between two atoms of one element moves easily. So a species' gain of Bader electrons overstates what the hole draws from the slab, most of all where its atom is bonded to the surface. A bond here is a distance within about 0.4 Å of the sum of two covalent radii.", "scale": "The calculation gives only differences, so each functional is made to match one measured line of each element, which no shift depends on: Hf 4f7/2 at 14.2 eV from the Fermi level in hafnium (as given by the X-Ray Data Booklet), with HSE06 made to match r²SCAN on HfCl4 gas instead; N 1s at 405.52 eV in NH3 gas (as given by Jana and Herbert, 2023); C 1s at 290.84 eV in CH4 gas (as given by Wang and Chong, 2025); O 1s at 539.9 eV in H2O gas (as given by Ozaki et al., 2016); Si 2p3/2 at 107.1 eV in SiH4 gas (our estimate from the 107.3 eV that Ozaki et al., 2016 give for Si 2p, which we take for the doublet's centre). ", "known_errors": "Our lab check was on OH, water and small molecules on oxides, half of them on TiO₂. r²SCAN missed 14 measured shifts between two lines of one element in one sample by 0.30 eV on average, or 11% of their mean size (HSE06 by 0.31 eV and PBEsol by 0.29 eV), and by 1.1 at most, and had the right sign in 14 of the 14 of 0.2 eV or more. It missed 4 distances between lines of unlike elements by 0.34 eV on average, or 0.16% (HSE06 by 0.26 eV and PBEsol by 0.53 eV), and by 0.5 at most. That met our own marks. It had no case like this one, with such a species on this sort of substrate, so these values' errors may be larger. A transition metal's own line in a compound is less sure: r²SCAN missed 6 measured shifts of Ti, Cr, Fe and Co between gases by 0.45 eV on average, or 18% (HSE06 by 0.30 eV). The scale of Hf is set in a metallic crystal, and carries over to other materials less well. On such scales r²SCAN's binding energies of gases were off from measurements by -0.1 to +0.1 eV for Sn, -1.2 to -0.3 eV for Ti, -1.1 to -0.3 eV for Cr, +0.3 to +0.4 eV for Fe and +0.2 to +0.9 eV for Co (at most 0.3%), and no other element was tested. A distance between such a line and another element's has that error too, and shifts between like compounds should be surer. On the molecules by which we chose the PAW files, r²SCAN's shifts differed on average from those of all-electron PySCF, whose whole core relaxes, by 0.04 eV for Hf (2%; 3 molecules; 0.25 eV in the final-state part alone), 0.04 eV for N (1%; 8 molecules; 0.02 eV in the final-state part alone), 0.05 eV for C (1%; 10 molecules; 0.03 eV in the final-state part alone), 0.03 eV for O (2%; 8 molecules; 0.05 eV in the final-state part alone) and 0.18 eV for Si (7%; 6 molecules; 0.11 eV in the final-state part alone). In tests on a few insulators and semiconductors, a line moved by 0.03 eV on average and 0.16 at most with the holes twice as far apart, at the same coverage (21 holes, in PBEsol); by 0.03 eV on average and 0.10 at most with a thicker slab (9 holes, in PBEsol); by 0.01 eV on average and 0.08 at most with a finer k-mesh (15 holes, in PBEsol); by 0.03 eV on average and 0.13 at most with a cutoff of 600 eV and exact projectors (9 holes, in r²SCAN). Between our thin slabs of one compound, the distance of the substrate's own lines from each other varies by up to about 0.4 eV (0.7 in SrTiO₃). No shift of a surface species from a free molecule was checked against measurements, and such a one also has the error of the face's vacuum level. The lines are for this coverage, and include the field of the species in the other cells. In three PBEsol tests outside metals, a quarter of the coverage moved a line by 0.14 to 0.37 eV, or 14 to 27% of the species' change to the vacuum level. A line also depends on its structure: bonds 0.02 Å shorter moved one molecule's Hf 4f by 0.22 eV.", "substrate": {"about": "Its own lines are of a hole on one atom near the clean slab's middle, which is only 5 Å under its outermost atoms, moved by their initial-state shifts to the mean of that element's atoms there.", "binding_energy_eV": {"Si 2p3/2": {"r²SCAN": 108.86, "HSE06": 108.91, "PBEsol": 108.59}, "O 1s": {"r²SCAN": 538.2, "HSE06": 538.17, "PBEsol": 538.16}}, "standard_deviation_of_those_atoms'_levels_in_r²SCAN_eV": {"Si": 0.18, "O": 0.16}, "electronic_permittivity_in_the_slab's_middle_in_r²SCAN": 2.3, "change_of_the_vacuum_level_from_the_clean_face's_in_r²SCAN_eV": -0.29}, "lines": [{"line": "Hf 4f7/2", "atom": "Hf1", "which_is": "Hf in C6H16HfN2, bonded to 2 N, and to 2 O of the surface", "atoms_like_it_with_itself": 1, "bond_lengths_ang": {"N": [1.99, 1.99], "surface O": [2.01, 2.03]}, "height_over_the_clean_face's_outermost_heavy_atom_ang": 0.0, "binding_energy_eV": {"r²SCAN": 21.52, "HSE06": 21.53, "PBEsol": 21.21}, "shifts": [{"from": "free Hf(NEtMe)4's Hf bonded to 4 N", "eV": {"r²SCAN": 1.39, "HSE06": 1.41, "PBEsol": 1.35}, "initial-state_part_in_r²SCAN_eV": 1.67, "final-state_part_in_r²SCAN_eV": -0.28}], "in_r²SCAN": {"bader_charge_without_and_with_the_hole_e": [2.42, 2.47], "species'_gain_of_bader_electrons_with_the_hole": 0.29, "correction_for_the_hole's_images_already_included_eV": 2.43}}, {"line": "N 1s", "atom": "N2", "which_is": "N in C6H16HfN2, bonded to 2 C and Hf", "atoms_like_it_with_itself": 2, "bond_lengths_ang": {"C": [1.45, 1.46], "Hf": [1.99]}, "height_over_the_clean_face's_outermost_heavy_atom_ang": 2.0, "binding_energy_eV": {"r²SCAN": 403.24, "HSE06": 403.29, "PBEsol": 403.4}, "shifts": [{"from": "free Hf(NEtMe)4's N bonded to 2 C and Hf", "eV": {"r²SCAN": 0.49, "HSE06": 0.48, "PBEsol": 0.46}, "initial-state_part_in_r²SCAN_eV": 0.92, "final-state_part_in_r²SCAN_eV": -0.43}], "in_r²SCAN": {"bader_charge_without_and_with_the_hole_e": [-1.28, -1.19], "species'_gain_of_bader_electrons_with_the_hole": 0.14, "range_of_the_like_atoms'_initial-state_shifts_from_this_one_eV": [0.0, 0.23], "correction_for_the_hole's_images_already_included_eV": 2.54}}, {"line": "C 1s", "atom": "C3", "which_is": "C in C6H16HfN2, bonded to 2 H, N and C", "atoms_like_it_with_itself": 2, "bond_lengths_ang": {"H": [1.09, 1.1], "N": [1.45], "C": [1.53]}, "height_over_the_clean_face's_outermost_heavy_atom_ang": 3.1, "binding_energy_eV": {"r²SCAN": 291.02, "HSE06": 291.07, "PBEsol": 291.01}, "shifts": [{"from": "free Hf(NEtMe)4's C bonded to 2 H, N and C", "eV": {"r²SCAN": 0.21, "HSE06": 0.21, "PBEsol": 0.18}, "initial-state_part_in_r²SCAN_eV": 0.63, "final-state_part_in_r²SCAN_eV": -0.42}], "in_r²SCAN": {"bader_charge_without_and_with_the_hole_e": [0.4, -0.72], "species'_gain_of_bader_electrons_with_the_hole": 0.1, "correction_for_the_hole's_images_already_included_eV": 2.64}}, {"line": "C 1s", "atom": "C4", "which_is": "C in C6H16HfN2, bonded to 3 H and N", "atoms_like_it_with_itself": 2, "bond_lengths_ang": {"H": [1.09, 1.1, 1.1], "N": [1.46]}, "height_over_the_clean_face's_outermost_heavy_atom_ang": -0.3, "binding_energy_eV": {"r²SCAN": 290.95, "HSE06": 290.97, "PBEsol": 290.89}, "shifts": [{"from": "free Hf(NEtMe)4's C bonded to 3 H and N (the mean of 4 such atoms, at 290.79 eV in r²SCAN, which lie from 290.73 to 290.92)", "eV": {"r²SCAN": 0.16, "HSE06": 0.16, "PBEsol": 0.13}, "initial-state_part_in_r²SCAN_eV": 0.68, "final-state_part_in_r²SCAN_eV": -0.52}], "in_r²SCAN": {"bader_charge_without_and_with_the_hole_e": [0.39, -0.75], "species'_gain_of_bader_electrons_with_the_hole": 0.09, "range_of_the_like_atoms'_initial-state_shifts_from_this_one_eV": [0.0, 0.17], "correction_for_the_hole's_images_already_included_eV": 2.37}}, {"line": "C 1s", "atom": "C5", "which_is": "C in C6H16HfN2, bonded to 3 H and C", "atoms_like_it_with_itself": 2, "bond_lengths_ang": {"H": [1.09, 1.09, 1.09], "C": [1.52]}, "height_over_the_clean_face's_outermost_heavy_atom_ang": 0.7, "binding_energy_eV": {"r²SCAN": 289.82, "HSE06": 289.83, "PBEsol": 289.81}, "shifts": [{"from": "free Hf(NEtMe)4's C bonded to 3 H and C", "eV": {"r²SCAN": -0.29, "HSE06": -0.29, "PBEsol": -0.29}, "initial-state_part_in_r²SCAN_eV": 0.3, "final-state_part_in_r²SCAN_eV": -0.59}], "in_r²SCAN": {"bader_charge_without_and_with_the_hole_e": [0.04, -1.1], "species'_gain_of_bader_electrons_with_the_hole": 0.07, "range_of_the_like_atoms'_initial-state_shifts_from_this_one_eV": [0.0, 0.2], "correction_for_the_hole's_images_already_included_eV": 2.43}}, {"line": "O 1s", "atom": "O6", "which_is": "surface O bonded to Si, and to Hf of the species", "atoms_like_it_with_itself": 1, "bond_lengths_ang": {"Si": [1.6], "species Hf": [2.01]}, "height_over_the_clean_face's_outermost_heavy_atom_ang": -0.4, "binding_energy_eV": {"r²SCAN": 536.8, "HSE06": 536.81, "PBEsol": 536.83}, "shifts": [{"from": "the substrate's own line", "eV": {"r²SCAN": -1.41, "HSE06": -1.36, "PBEsol": -1.33}, "initial-state_part_in_r²SCAN_eV": -0.84, "final-state_part_in_r²SCAN_eV": -0.57}], "in_r²SCAN": {"bader_charge_without_and_with_the_hole_e": [-1.48, -0.83], "correction_for_the_hole's_images_already_included_eV": 2.34}}, {"line": "O 1s", "atom": "O7", "which_is": "surface O bonded to Si, and to Hf of the species", "atoms_like_it_with_itself": 1, "bond_lengths_ang": {"Si": [1.61], "species Hf": [2.03]}, "hydrogen_bonds": ["accepted from O, 2.01 Å from the H"], "height_over_the_clean_face's_outermost_heavy_atom_ang": -0.6, "binding_energy_eV": {"r²SCAN": 537.14, "HSE06": 537.14, "PBEsol": 537.16}, "shifts": [{"from": "the substrate's own line", "eV": {"r²SCAN": -1.06, "HSE06": -1.03, "PBEsol": -1.0}, "initial-state_part_in_r²SCAN_eV": -0.45, "final-state_part_in_r²SCAN_eV": -0.61}], "in_r²SCAN": {"bader_charge_without_and_with_the_hole_e": [-1.51, -0.85], "correction_for_the_hole's_images_already_included_eV": 2.34}}], "agreement_of_the_functionals": {"shifts_whose_sign_they_agree_on": 7, "shifts_whose_sign_they_disagree_on": 0, "their_mean_span": "0.04 eV, or 6% of the shifts' mean size"}, "clean_face's_top_atoms'_binding_energies_in_r²SCAN_eV": ["O bonded to H and Si, 0.0 Å deep: 537.80", "O bonded to H and Si, 0.4 Å deep: 538.92", "O bonded to 2 Si, 2.8 Å deep: 538.15"], "structure": {"about": "In Å, with z along the outward normal. The atoms with lines are numbered, and the rest of the species and the slab's nearest atoms follow.", "cell_ang": [[12.048, 0.0, 0.0], [-0.184, 12.041, 0.0], [0.0, 0.0, 25.0]], "atoms": ["Hf1 0.00 0.00 0.00", "N2 -0.16 0.19 1.97", "C3 0.77 0.49 3.05", "C4 2.76 1.17 -0.30", "C5 3.61 -1.65 0.63", "O6 -0.78 -1.80 -0.43", "O7 -0.74 1.78 -0.65", "C 0.77 1.96 3.46", "C -1.56 0.19 2.36", "H -0.21 2.28 3.83", "H 1.03 2.60 2.61", "H 1.49 2.14 4.26", "H 1.77 0.21 2.72", "H 0.53 -0.14 3.92", "H -1.76 -0.55 3.14", "H -2.20 -0.10 1.51", "H -1.92 1.17 2.70", "C 2.74 -1.26 -0.56", "N 1.96 -0.04 -0.34", "H 4.10 -2.60 0.43", "H 2.99 -1.77 1.53", "H 4.39 -0.92 0.83", "H 2.04 -2.08 -0.77", "H 3.36 -1.13 -1.45", "H 3.31 1.30 -1.24", "H 3.48 1.17 0.52", "H 2.12 2.05 -0.16", "Si -1.63 -2.32 -1.68", "Si -0.71 3.19 -1.43", "H -2.72 1.71 -0.33", "O -1.27 -1.26 -2.85", "O -0.24 2.92 -2.99", "O -2.17 3.88 -1.45", "O -3.22 -2.18 -1.40", "O -7.21 -4.56 -1.29", "O -1.32 -3.86 -2.19", "O 0.32 4.33 -0.80", "O 1.81 1.37 -3.62", "O -5.76 -2.43 -1.31", "O -9.01 -3.65 -2.96", "O -10.01 -1.29 -4.01", "O -3.63 1.92 -0.57", "H -4.48 0.55 -0.17", "O -4.73 -0.39 -0.05", "O 2.05 3.99 -2.61", "Si -5.84 -3.93 -1.86", "Si -3.67 3.27 -1.50", "Si -9.94 -2.93 -4.08", "Si 1.27 2.91 -3.56"]}, "run_times": ["the ground state of a slab in VASP, in PBEsol and then r²SCAN and then HSE06, with its answer to a field (124 atoms): 1,210 s on 16 vCPUs (AMD EPYC).", "a core hole of a slab in VASP, in PBEsol and then r²SCAN and then HSE06, 7 runs (124 atoms): 587 to 1,132 s each on 16 vCPUs (AMD EPYC, Intel Xeon)."]}